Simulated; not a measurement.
{"formula": "Na4AgCl5", "space_group": "Immm", "property": "effective masses", "method": {"name": "r²SCAN without spin–orbit coupling or phonons, as the bare bands' conductivity masses, averaged over each edge's carriers at 300 K", "program": "The DFT code and BoltzTraP2 26.3.1", "known_error": "In our tests against HSE06 with spin–orbit coupling, r²SCAN's mean masses were 8% off for the electrons of 12 semiconductors and 13% off for the holes of nine, which were mostly too light."}, "notes": ["A carrier's mass is the harmonic mean over directions.", "The distance to the next band is the least at one k-point, among the states within 0.1 eV of the edge.", "Values are capped at 50 mₑ. A heavier mass is only rough, and the interpolation's noise can make it far too light.", "Coordinates of k are in the reciprocal axes of the conventional cell.", "The remaining notes are on the crystal's structure and ground state.", "r²SCAN puts Cu's and Ag's filled d levels too high, so such a compound's gap is typically 1 to 2 eV too narrow, and can close."], "structure": {"cell": {"a": 3.966, "b": 5.591, "c": 19.746}, "sites": [["Na", "4i", 0, 0, 0.1998], ["Na", "4i", 0, 0, 0.401], ["Ag", "2a", 0, 0, 0], ["Cl", "2d", 0.5, 0, 0.5], ["Cl", "4j", 0.5, 0, 0.0993], ["Cl", "4j", 0.5, 0, 0.3002]], "relaxed_in": "r²SCAN", "starting_structure": "a calculated one from the Materials Project"}, "values": {"electron_mass_mₑ": 0.48, "electron_masses_by_direction_mₑ": {"along b": 0.44, "along a": 0.45, "along c": 0.59}, "electron_density_of_states_mass_mₑ": 0.48, "effective_density_of_conduction_states_at_300_K_per_cm3": 8.3e+18, "conduction_bottom_at": "Γ", "distance_to_the_next_conduction_band_eV": 2.04, "hole_mass_mₑ": 1.6, "hole_masses_by_direction_mₑ": {"along b": 0.54, "along a": 28, "along c": "over 50"}, "hole_density_of_states_mass_mₑ": 7.6, "effective_density_of_valence_states_at_300_K_per_cm3": 5.3e+20, "valence_top_at": "near k = (0.23, 0.5, 0.5)", "distance_to_the_next_valence_band_eV": 0.32}, "ground_state": {"method": "r²SCAN", "program": "dft", "energy_above_hull_meV_per_atom": 2, "magnetic_order": "none"}, "notes_on_the_results": {"notes": ["Holes, whose edge lies at a point near k = (0.23, 0.5, 0.5): 0.54 mₑ along b, 28.3 along a and 6200 along c, with a harmonic mean of 1.59. Their density-of-states mass, with all bands and valleys, is 7.62 mₑ. At the edge's own wavevector, the next band lies 0.56 eV lower. Among the states within 0.1 eV of the edge, that vertical distance falls to about 0.32 eV."]}, "run_times": {"this_property": ["r²SCAN single point with band energies, 2 runs (10 atoms, 40 k-points): 6 s (bands at 1 k-point) and 10 s (bands at 59 k-points) on 4 vCPUs (Intel Xeon).", "r²SCAN single point with band energies, 4 runs (10 atoms, 40 k-points): from 8 s (bands at 263 k-points) to 14 s (bands at 320 k-points) on 16 vCPUs (AMD EPYC), summing to 39 s.", "BoltzTraP2, band interpolation and Boltzmann transport (10 atoms, 3 bands, 551 irreducible k-points): 4 s on 4 vCPUs (Intel Xeon).", "Together these used 12 vCPU-minutes."]}}